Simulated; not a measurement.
{"formula": "ScMnFeSi2", "space_group": "I-4m2", "property": "magnetocrystalline anisotropy and orbital moments", "method": {"name": "r²SCAN with spin–orbit coupling, in the projected form, by second variation, summed by tetrahedra", "program": "dft", "known_error": "On 20 ferromagnetic metals in our tests, given their measured structures and orders, it had the measured easy direction for 16 and the anisotropy constant within a factor of two for 10, but another order can reverse its sign. r²SCAN has no unique form for spins that can tilt. On 60 random magnets with small cells, in the DFT code but with smearing, older PAW data and coarser k-meshes, the spin–orbit part in its multicollinear form, which we trust less, differed from the projected form's by a median of 21%, and had the other sign for 6. In the projected form, second variation came within 10% of self-consistent runs for 56 of the 58 of those that had both."}, "notes": ["The anisotropy field is 2K/M, the magnetic hardness is √(K/μ₀M²), and the bound on the energy product is for a coercivity as large as that field.", "The anisotropy is for 0 K, and includes the dipolar energy. We haven't tested the orbital moments against measurements.", "The remaining notes are on the crystal's structure and ground state.", "r²SCAN puts the magnetic metals Cr, Fe and Co too low in energy beside many of their compounds, so one that has been made can seem unstable, most of all where that element is among its competing phases.", "r²SCAN can give a metal moments that are too large, or that the real one lacks, and can choose the wrong order."], "values": {"anisotropy_constant_MJ_per_m3": 0.96, "anisotropy_energy_meV_per_magnetic_atom": 0.22, "easy_axis": "c", "direction_is_clear_of_the_k_point_error": true, "anisotropy_field_T": 3.6, "magnetic_hardness_parameter": 1.61, "bound_on_the_energy_product_kJ_per_m3": 92, "spin_magnetisation_T": 0.68, "orbital_moments_μB": {"spins along c": {"Sc": -0.003, "Mn": 0.019, "Fe": 0.048}, "spins along a": {"Sc": -0.009, "Mn": 0.023, "Fe": 0.045}}}, "structure": {"cell": {"a": 3.71, "c": 10.416}, "sites": [["Sc", "2a", 0, 0, 0], ["Mn", "2c", 0, 0.5, 0.25], ["Fe", "2d", 0, 0.5, 0.75], ["Si", "4e", 0, 0, 0.3889]], "relaxed_in": "r²SCAN", "starting_structure": "a calculated one from the Alexandria database"}, "ground_state": {"method": "r²SCAN", "program": "dft", "energy_above_hull_meV_per_atom": 3, "magnetic_order": "ferromagnetic"}, "notes_on_the_results": {"notes": ["Spin–orbit coupling is added to the collinear state by second variation. In r²SCAN the spin moments within atomic spheres are Sc −0.06, Mn 2.53, Fe 1.89, Si −0.07 μB. The magnetic atoms are taken to be those of Mn and Fe.", "The easy axis is c. Spins at right angles to it, along a, cost 0.215 meV per magnetic atom more, so K = 0.96 MJ/m³, to within about 0.01 from the k-points and how they are summed.", "In meV per magnetic atom, the energy along a less that along c is made of +0.271 from spin–orbit coupling in second variation with smearing, −0.002 from removing the smearing and −0.054 from the dipolar fields between the atoms (without a sample's shape). Half the change in each element's spin–orbit energy is Sc −0.001, Mn +0.114, Fe +0.154, Si +0.000. That splits what two elements cause together equally between them, and would add up to the first part if second order were exact.", "Orbital moments are means over a site's atoms, projected on orthogonalised (Löwdin) atomic orbitals, in second variation, and positive where parallel to the atom's spin.", "The dipolar part is summed over the spin density of the run without spin–orbit coupling. It leaves out each atom's field on itself, taking an atom to be all the points that lie nearest to it. With touching spheres as the atoms, it would be −0.053 meV per magnetic atom, in place of −0.054.", "In its projected form, r²SCAN sees the spin density only along the direction that is being tested, so a tilt of the spins away from that direction has no exchange field.", "The finest k-mesh has 4,096 points. The directions' energies are summed on it by tetrahedra, which have no smearing but converge more slowly with the k-mesh. The density, the spin and orbital moments and the elements' shares have a Gaussian smearing of 0.1 eV. The PAW data and the cutoff, of 561 eV, are the defaults of the DFT code."]}, "run_times": {"this_property": ["r²SCAN single point (5 atoms, 512 k-points, spin-polarised): 32 s on 4 vCPUs (Intel Xeon).", "NumPy and SciPy, dipolar sum over the spin density: 5 s on 4 vCPUs (Intel Xeon).", "r²SCAN single point with force-theorem magnetic anisotropy, continued from the converged state, 2 runs (5 atoms, 512 k-points, spin-polarised): 50 s and 3.2 min (4,096-point k-mesh for the non-self-consistent bands) on 4 vCPUs (Intel Xeon).", "Together these used 19 vCPU-minutes."]}}